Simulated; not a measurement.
{"formula": "NaAcTiO4", "space_group": "P4/nmm", "property": "spin–orbit splittings at the band edges", "method": {"name": "r²SCAN with spin–orbit coupling", "program": "dft", "known_error": "In our tests on 11 semiconductors with no atom heavier than tellurium, r²SCAN's split-off energies were typically 5% under the measured ones (in Carrier and Wei, arXiv:cond-mat/0403409), while its gaps are usually too narrow, and its spin splittings have had only one test against measurement (Sakano et al., arXiv:1205.3005)."}, "notes": ["The bands, and so the gap, were made self-consistent with spin–orbit coupling, with no atom moved.", "The crystal has an inversion, which with time reversal keeps every level twofold, so no band's spins are split.", "Coordinates of k are in the reciprocal axes of the conventional cell.", "The remaining notes are on the crystal's structure and ground state.", "The gap in r²SCAN is typically 20 to 30% too narrow, by our tests."], "structure": {"origin_choice": 2, "cell": {"a": 3.794, "c": 13.438}, "sites": [["Na", "2c", 0.25, 0.25, 0.0831], ["Ac", "2c", 0.25, 0.25, 0.3854], ["Ti", "2c", 0.25, 0.25, 0.7848], ["O", "2c", 0.25, 0.25, 0.5749], ["O", "2c", 0.25, 0.25, 0.9135], ["O", "4f", 0.75, 0.25, 0.2501]], "relaxed_in": "r²SCAN", "starting_structure": "a guess, made by putting other elements into another crystal's structure, and relaxing or resizing it with learned potentials"}, "values": {"r²SCAN_gap_without_the_coupling_eV": 2.96, "r²SCAN_gap_with_the_coupling_eV": 2.89, "valence_top_at": "near k = (0.44, 0.44, 0.5)", "conduction_bottom_at": "near k = (0, 0, 0.09)", "valence_spin_splitting_meV": 0, "valence_spin_splitting_coefficient_α_eV_Å": 0, "conduction_spin_splitting_meV": 0, "conduction_spin_splitting_coefficient_α_eV_Å": 0}, "ground_state": {"method": "r²SCAN", "program": "dft", "energy_above_hull_meV_per_atom": 5, "magnetic_order": "none"}, "notes_on_the_results": {"notes": ["Without the coupling, neither edge is a threefold level that lies clear of the other bands, so no split-off energy is given."]}, "run_times": {"this_property": ["r²SCAN+SOC single point with band energies (14 atoms, 50 k-points, with a search for the band edges over many further k-points): 3.5 min on 16 vCPUs (Intel Xeon)."]}}